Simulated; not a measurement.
{"formula": "LaSeF", "space_group": "P6_3/mmc", "property": "Seebeck coefficient against doping and temperature", "of": {"carriers": "holes"}, "method": {"name": "Boltzmann equation at a constant relaxation time, on HSE06's bands with spin–orbit coupling, as our own script fitted them to its levels and r²SCAN's", "program": "The DFT code and BoltzTraP2 26.3.1", "known_error": "In our only tests with gaps over 1 eV in r²SCAN, on three oxides and TiCoSb, whose gaps reach 2.2 eV, it fell short of all 14 measured coefficients, typically by a third. Our checks add no k-points between the lines that a note describes, so a value can occasionally be off by several times what they show, above all where many bands cross near an edge, as in a supercell."}, "notes": ["Each mass is that of one parabolic band with as many holes and the same conductivity or Seebeck coefficient.", "The values without an axis are for grains of all orientations side by side.", "While one sign of carrier conducts, the coefficient depends on how the relaxation time changes with energy, and not on its length. The second set of values has scattering in proportion to the density of states, which in doped crystals missed measurements by more, nearly always falling short, and sometimes had the wrong sign.", "Doping only moves the Fermi level in the static crystal's bands, which is crude at 10²¹ per cm³. Phonon drag and polarons are left out, and whether the crystal can be so doped or so heated isn't calculated.", "The remaining notes are on the crystal's structure and ground state.", "The gap in r²SCAN is typically 20 to 30% too narrow, by our tests."], "caution": "Some of these results are doubtful; see the notes after them.", "values": {"net_doping_per_cm3": [1e+18, 1e+19, 1e+20, 1e+21], "seebeck_coefficient_microvolt_per_K": {"300 K": [493, 302, 141, 42], "600 K": [608, 411, 224, 84], "900 K": [673, 475, 282, 124]}, "seebeck_coefficient_with_scattering_by_density_of_states_microvolt_per_K": {"300 K": [378, 197, 82, 14], "600 K": [517, 322, 151, 34], "900 K": [588, 391, 204, 58]}, "seebeck_coefficient_by_axis_microvolt_per_K": {"a": {"300 K": [504, 311, 143, 42], "600 K": [612, 415, 226, 85], "900 K": [676, 478, 285, 127]}, "c": {"300 K": [478, 290, 137, 42], "600 K": [602, 406, 221, 83], "900 K": [668, 471, 279, 119]}}, "conductivity_over_relaxation_time_1e18_per_ohm_m_s": {"300 K": [0.036, 0.35, 3.1, 24], "600 K": [0.03, 0.3, 2.9, 23], "900 K": [0.027, 0.26, 2.6, 22]}, "conductivity_over_relaxation_time_by_axis_1e18_per_ohm_m_s": {"a": {"300 K": [0.03, 0.3, 2.8, 22], "600 K": [0.027, 0.27, 2.6, 21], "900 K": [0.024, 0.24, 2.3, 20]}, "c": {"300 K": [0.048, 0.45, 3.8, 28], "600 K": [0.037, 0.36, 3.4, 27], "900 K": [0.032, 0.32, 3.1, 25]}}, "fermi_level_below_the_valence_band_top_eV": {"300 K": [-0.07, -0.01, 0.07, 0.27], "600 K": [-0.22, -0.1, 0.03, 0.25], "900 K": [-0.4, -0.22, -0.03, 0.23]}, "conductivity_mass_in_electron_masses": {"300 K": [0.78, 0.8, 0.9, 1.2], "600 K": [0.94, 0.94, 0.99, 1.2], "900 K": [1.1, 1.1, 1.1, 1.3]}, "seebeck_mass_in_electron_masses": {"300 K": [1.0, 1.0, 1.2, 1.4], "600 K": [1.2, 1.2, 1.3, 1.5], "900 K": [1.3, 1.3, 1.4, 1.6]}, "highest_power_factor_over_relaxation_time_1e10_W_per_m_K2_s": {"300 K": 6.3, "600 K": 17, "900 K": 33}, "doping_at_that_power_factor_per_cm3": {"300 K": 1e+20, "600 K": 4e+20, "900 K": 1e+21}, "seebeck_coefficient_at_that_power_factor_microvolt_per_K": {"300 K": 123, "600 K": 134, "900 K": 124}, "gap_of_these_bands_eV": 2.47}, "structure": {"cell": {"a": 4.223, "c": 8.247}, "sites": [["La", "2c", "1/3", "2/3", 0.25], ["Se", "2a", 0, 0, 0], ["F", "2d", "1/3", "2/3", 0.75]], "relaxed_in": "r²SCAN", "starting_structure": "a calculated one from the Materials Project"}, "ground_state": {"method": "r²SCAN", "program": "dft", "energy_above_hull_meV_per_atom": 0, "magnetic_order": "none"}, "notes_on_the_results": {"notes": ["The bands are r²SCAN's, corrected by a fit to HSE06's own levels at 47 k-points. Near the edges the fit misses a point that is left out of it by about 8 meV, on average.", "The bands have a gap of 2.47 eV, against a gap of 2.00 eV in r²SCAN with spin–orbit coupling. HSE06 places f bands only roughly, so these results would be unreliable if the narrow f bands of La lay near a band edge, which this calculation doesn't tell.", "Within 0.3 eV of their top, the valence bands have maxima at Γ (one valley) and at Γ (one valley, 0.03 eV lower).", "The sums count the calculated bands' states within 1.2 eV of the band edges, with BoltzTraP2's limit on the Fermi function's argument (fd._FD_XMAX) set to 60. For the second set, our script finds the mean squared velocity at each energy in bins of 0.005 meV, on up to eight randomly shifted k-meshes.", "BoltzTraP2 interpolated the bands from 155 k-points that symmetry leaves distinct, and misses further points near the edges by about 1 meV. The crystal's lattice planes lie up to 8.2 Å apart, so each k-point near a band edge was put on a line of 20 across the zone, at right angles to those planes. As a check, the sums were repeated with lines of half as many, and with a Fourier series that is smoother from one line to the next, each time with other random shifts. That changes the given tables of Seebeck coefficients and conductivities by 1% or less, with a coefficient's size taken as at least 86 μV/K and at most 500.", "The highest power factor is sought among the dopings of 10¹⁷ to 10²¹ per cm³ that give the coefficient the carriers' own sign, and leave the Fermi level within 0.5 eV of the gap. At 900 K it is still rising at one of those limits.", "The remaining notes are on the crystal's structure and ground state.", "Only estimates put some other structures of this formula higher, so one may still be lower. They rest partly on a stored DFT result in the DFT code's r²SCAN+D4, shifted by a fit to the scale of the DFT code's r²SCAN, and partly on structures that a learned potential relaxed, and DFT didn't."]}, "run_times": {"this_property": ["r²SCAN+SOC single point with band energies, 4 runs (6 atoms, 108 k-points): from 9 s (bands at 3 k-points) to 19 s (bands at 36 k-points) on 4 vCPUs (AMD EPYC), summing to 58 s.", "r²SCAN+SOC single point with band energies (6 atoms, 108 k-points, bands at 109 k-points): 32 s on 16 vCPUs (Intel Xeon).", "Gaussian-process model of a hybrid's correction to the bands, 4 runs: 1 to 2 s each on 4 vCPUs (AMD EPYC), summing to 5 s.", "HSE06+SOC single point with band energies, 3 runs (6 atoms, 75 k-points, light settings): from 61 s (bands at 7 k-points) to 70 s (bands at 18 k-points) on 16 vCPUs (AMD EPYC), summing to 3.2 min.", "BoltzTraP2, band interpolation and Boltzmann transport, 3 runs (6 atoms, 7 bands): from 15 s (100 irreducible k-points) to 16 s (155 irreducible k-points) on 4 vCPUs (AMD EPYC), summing to 46 s.", "BoltzTraP2, band interpolation and search for valleys (6 atoms, 7 bands, 52 irreducible k-points): 5 s on 4 vCPUs (AMD EPYC).", "Together these used 68 vCPU-minutes."]}}